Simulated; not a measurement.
{"formula": "SrNb2O6", "space_group": "C2/m", "property": "lattice thermal conductivity", "of": {"temperature_K": 300}, "method": {"name": "the phonons' Boltzmann equation with three-phonon, four-phonon and isotope scattering, and wave-like tunnelling between branches, on forces from r²SCAN", "program": "Our DFT code, phono3py 4.13 and FourPhonon 1.3, with our own scripts for the force constants", "known_error": "In our test of r²SCAN near 300 K on 44 crystals that are bonded in three dimensions, it lay typically 13% above single crystals' measured values and 50% above polycrystals', and one in ten was off by a factor of 2."}, "notes": ["The crystal is taken as perfectly ordered, and any mixing of its elements on one kind of site, as in a solid solution, would usually lower the conductivity, and greatly if their masses differ widely.", "The conductivity is a mean over directions, for the perfect lattice as it is at 0 K, whether or not that survives to this temperature.", "The force constants were fitted to the forces in 158 randomly displaced supercells, with Born charges found by perturbation theory in our DFT code with r²SCAN.", "The strongest bonds set the cubic forces' share, which says little of a loosely held atom.", "The carriers' medians are weighted by the heat that each mode carries, and that of the free path needn't be the product of the other two. These medians follow whichever modes still carry the heat, so more scattering can raise them.", "The carriers' speed along a direction is only its part that way, and the figures that name no direction are of the mean.", "Branches are counted from the lowest at each wavevector.", "The phonons' mesh has 1,050 wavevectors, and a listed mode's share of the heat is that of all its equivalent wavevectors together. The modes nearest Γ also stand for the longer waves that the mesh misses, so their shares, and those of the lowest frequencies, depend on the mesh.", "Tunnelling between branches is in the conductivity, and is left out of the shares of the heat and of the medians.", "The grains' walls are taken to scatter every phonon. The values by axis within one grain have the bulk crystal's tunnelling.", "An element's sites are numbered in the order in which the structure lists them.", "Wavevectors q are in the reciprocal axes of the conventional cell.", "The remaining notes are on the crystal's structure and ground state.", "In a wide-gap oxide of Ti, V, Nb, Ta, Mo or W, the gap in r²SCAN is typically 0 to 15% below the measured edge of absorption, by our tests."], "values": {"conductivity_W_per_m_K": 6.1, "conductivity_by_axis_W_per_m_K": {"a": 5.0, "b": 8.8, "c": 3.9}, "principal_conductivities_W_per_m_K": [3.7, 5.8, 8.8], "isotopically_pure_conductivity_W_per_m_K": 6.1, "conductivity_in_100_nm_grains_W_per_m_K": 4.2, "conductivity_by_axis_within_one_100_nm_grain_W_per_m_K": {"a": 3.1, "b": 6.5, "c": 2.7}, "frequency_below_which_heat_is_carried_in_100_nm_grains_cm-1": {"50%": 92, "90%": 409}, "percent_of_heat_by_the_lowest_three_branches_in_100_nm_grains": 59, "lattice_thermal_diffusivity_mm2_per_s": 2.8, "isochoric_heat_capacity_MJ_per_m3_K": 2.15, "heat_carriers": {"median_free_path_nm": 27, "median_speed_km_per_s": 2.9, "median_lifetime_ps": 8.3, "percent_of_heat_capacity_that_carries_half_the_heat": 1.3}, "heat_carriers_along_the_best_direction": {"median_speed_km_per_s": 2.5, "median_lifetime_ps": 5.6, "percent_of_heat_capacity_that_carries_half_the_heat": 1.8}, "heat_carriers_along_the_worst_direction": {"median_speed_km_per_s": 1.9, "median_lifetime_ps": 11, "percent_of_heat_capacity_that_carries_half_the_heat": 0.46}, "frequency_below_which_heat_is_carried_cm-1": {"50%": 63, "90%": 319}, "percent_of_heat_by_frequency_cm-1": {"0 to 100": 67, "100 to 200": 17, "200 to 300": 4, "300 to 400": 4, "400 to 500": 1, "500 to 600": 2, "over 600": 4}, "percent_of_heat_by_branch": {"1": 24, "2": 26, "3": 21, "4": 4, "5": 3, "6": 2, "7 to 27": 20}, "modes_that_carry_the_most_heat": [{"branch": 1, "at": "q = (1/5, 0, −1/7)", "equivalent_wavevectors": 2, "frequency_cm-1": 20, "speed_km_per_s": 2.5, "lifetime_ps": 200, "percent_of_heat": 2.6}, {"branch": 3, "at": "q = (0, 1/15, 0)", "equivalent_wavevectors": 2, "frequency_cm-1": 40, "speed_km_per_s": 6.7, "lifetime_ps": 34, "percent_of_heat": 2.5}, {"branch": 1, "at": "q = (0, 1/15, 0)", "equivalent_wavevectors": 2, "frequency_cm-1": 15, "speed_km_per_s": 2.7, "lifetime_ps": 210, "percent_of_heat": 2.3}, {"branch": 2, "at": "q = (0, 1/15, 0)", "equivalent_wavevectors": 2, "frequency_cm-1": 21, "speed_km_per_s": 3.6, "lifetime_ps": 94, "percent_of_heat": 2.0}, {"branch": 2, "at": "q = (1/5, 0, 0)", "equivalent_wavevectors": 2, "frequency_cm-1": 25, "speed_km_per_s": 3.5, "lifetime_ps": 79, "percent_of_heat": 1.9}, {"branch": 1, "at": "q = (0, 0, 1/7)", "equivalent_wavevectors": 2, "frequency_cm-1": 23, "speed_km_per_s": 3.3, "lifetime_ps": 84, "percent_of_heat": 1.8}, {"branch": 2, "at": "q = (1/5, 0, −1/7)", "equivalent_wavevectors": 2, "frequency_cm-1": 24, "speed_km_per_s": 4.3, "lifetime_ps": 47, "percent_of_heat": 1.7}, {"branch": 3, "at": "q = (1/5, 1/15, 0)", "equivalent_wavevectors": 4, "frequency_cm-1": 60, "speed_km_per_s": 6.2, "lifetime_ps": 14, "percent_of_heat": 1.7}], "heat_capacity_weighted_anharmonic_linewidth_percent_of_frequency": 2.2, "cubic_forces_at_classical_thermal_displacements_percent_of_harmonic": 15, "four_phonon_percent_of_heat_carrying_phonons_scattering": 6, "tunnelling_percent_of_conductivity": 5}, "structure": {"cell": {"a": 9.989, "b": 3.868, "c": 7.539, "beta": 114.58}, "sites": [["Sr", "2a", 0, 0, 0], ["Nb", "4i", 0.1776, 0, 0.6214], ["O", "4i", 0.0153, 0, 0.6775], ["O", "4i", 0.3, 0, 0.4342], ["O", "4i", 0.3266, 0, 0.8626]], "relaxed_in": "r²SCAN", "starting_structure": "a calculated one from the Alexandria database"}, "ground_state": {"method": "r²SCAN", "program": "our DFT code", "energy_above_hull_meV_per_atom": 23, "magnetic_order": "none"}, "repeats": [{"of": "the phonons' Boltzmann equation", "report": ["Lattice thermal conductivity at 300 K: 6.04 W/(m K), as a mean over directions. phono3py solved the phonons' Boltzmann equation with three-phonon and isotope scattering, and FourPhonon's rates of four-phonon scattering. The force constants were fitted to the forces of VASP's r²SCAN in 158 randomly displaced supercells, with Born charges found by perturbation theory in our DFT code with r²SCAN. VASP repeated the displaced supercells, on our DFT code's structure, and its restoring forces differ by 0.4%. The whole fit was made again, to its forces alone.", "It is 4.96 along a, 8.71 along b and 3.82 along c, and its principal values are 3.72, 5.69 and 8.71. The lowest lies 13° from c.", "The heat capacity is 2.15 MJ/(m³ K). In displacements as large as classical thermal motion's, the cubic forces are 15% of the harmonic ones. The strongest bonds set that figure, which says little of a loosely held atom. Over all the modes, most of which carry little heat, the phonons' widths are on average 2.2% of their frequencies. Four-phonon collisions make 7% of the scattering of those that carry the heat.", "Half of the heat is carried by phonons below 63 cm⁻¹, and nine tenths below 320, in a spectrum that reaches 890. Half is carried by free paths of over 26 nm, in modes that hold 1.3% of the heat capacity. Half is carried by phonons that are faster than 2.9 km/s, and half by those that live longer than 8.0 ps. These medians follow whichever modes still carry the heat, so more scattering can raise them. Those figures are of the mean over directions. In the worst one, half of the heat is carried by modes that hold 0.46% of the heat capacity, and the carriers' velocities have a median component that way of 1.9 km/s, and their lifetimes a median of 11 ps. In the best, those are 1.8%, 2.5 km/s and 5.6 ps.", "It would be 7% higher without four-phonon scattering, the same with one isotope of each element, and the same by relaxation times, which treat every collision as resisting the flow. Tunnelling between modes gives 5% of it, or 0.28 W/(m K), which is left out of the shares of the heat above. Our own correction for the longest sound waves, which phono3py's mesh samples poorly, gives 12% of it. In grains of 100 nm, whose walls scatter every phonon, it is 4.23 W/(m K), or 70% as much. Tunnelling isn't calculated again for the mean values without four-phonon scattering, with one isotope of each element and in grains, but is held at 0.28 W/(m K).", "Any Born charges are our DFT code's, and the same programs solved the Boltzmann equation for both."], "run_times": {"this_calculation": ["phono3py and FourPhonon, phonon Boltzmann transport with three-phonon scattering and randomly sampled four-phonon processes, after a fit of force constants to given forces (9 atoms, 1,050 three-phonon q-points): 6.3 min on 16 vCPUs (AMD EPYC)."]}}], "notes_on_the_results": {"notes": ["The direction of the lowest principal value lies 13° from c.", "The conductivity would be 7% higher without four-phonon scattering, and unchanged in the relaxation-time approximation.", "Our own correction for the longest sound waves, which phono3py's mesh samples poorly, gives 12% of the conductivity.", "Tunnelling isn't calculated again for the mean values without four-phonon scattering, with one isotope of each element and in grains, but is held at 0.28 W/(m K).", "By the fitted force constants, the lowest optical mode at Γ is 112 cm⁻¹, moving the atoms mostly along b, with 66% of its kinetic energy on Sr and 27% on Nb; and the lowest mode of the waves that double the cell, at the zone-boundary point q = (1, 0, 0), is 53 cm⁻¹, with 52% of its kinetic energy on Sr, 31% on Nb and 16% on O (11% on O3).", "A separate calculation of its harmonic spectrum, by frozen waves, found no imaginary mode at its own wavevectors.", "The remaining notes are on the crystal's structure and ground state.", "The crystal lies 23 meV per atom above another structure of this formula, a measured one (COD 1530911) in space group P2_1/c."]}, "run_times": {"this_property": ["Our DFT code, r²SCAN single point, 160 runs: from 6 s (27 atoms, 2×2×2 k-mesh) to 40 s (45 atoms, 2×2×2 k-mesh) on 4 vCPUs (AMD EPYC), summing to 46 min.", "Our DFT code, r²SCAN single point, 2 runs (45 atoms, 12 k-points): 12 s each on 16 vCPUs (AMD EPYC).", "Our DFT code, r²SCAN DFPT permittivity and Born charges with their ground state (9 atoms, 72 k-points, further k-points of its own for the field's response): 9 s on 16 vCPUs (AMD EPYC).", "phono3py and FourPhonon, phonon Boltzmann transport with three-phonon scattering and randomly sampled four-phonon processes, after a fit of force constants to given forces (9 atoms, 1,050 three-phonon q-points): 6.2 min on 16 vCPUs (AMD EPYC)."]}}